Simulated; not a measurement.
{"formula": "WCl6", "space_group": "R-3", "property": "relaxed structure and ground state", "method": {"name": "r²SCAN", "program": "VASP 6.6.1", "in_general": "The crystal is relaxed with density functional theory in VASP, a plane-wave PAW code, using r²SCAN, a meta-GGA functional, with spin. DFT starts from a learned potential's guess (PET-MAD or PET-OMat) where that lies near the starting structure, and from the starting structure too where the guess goes far. A few collinear magnetic orders are tried wherever a moment survives, and the relaxation keeps the starting symmetry unless such an order lowers it. All this is at 0 K, for perfectly ordered crystals, without zero-point energy, spin–orbit coupling, a Hubbard U or long-range dispersion forces. VASP gives the energies, forces and stresses, and our own optimiser moves the atoms and the cell, with the stress corrected for the finite cutoff."}, "structure": {"cell": {"a": 6.25, "c": 17.104}, "sites": [["W", "3a", 0, 0, 0], ["Cl", "18f", 0.0058, 0.3024, 0.0774]], "relaxed_in": "r²SCAN", "starting_structure": "a measured one from the Crystallography Open Database", "before_relaxation": {"space_group": "R-3", "cell": {"a": 6.088, "c": 16.68}, "sites": [["W", "3a", 0, 0, 0], ["Cl", "18f", 0, 0.295, 0.08]]}}, "values": {"volume_Å3_per_atom": 27.55, "density_g_per_cm3": 3.41, "formation_energy_eV_per_atom": -1.05, "cohesive_energy_eV_per_atom": 3.29, "band_gap_eV": 1.94, "least_direct_gap_eV": 2.03, "magnetic_order": "none"}, "measured": ["Measured at an unlisted temperature: a = 6.088 Å and c = 16.680 Å (Recueil des Travaux Chimiques des Pays-Bas et de la Belgique 62, 197, 1943; COD 1537510). Cells that old were often given in kX units, and so may be 0.2% too short. The relaxed volume is 8.1% larger. In the measured cell, the relaxed fractional coordinates put every atom within 0.06 Å of its measured place."], "notes_on_the_results": {"notes": ["Relaxed WCl₆: space group R-3, 7 atoms in the primitive cell, 27.55 Å³ per atom, 3.41 g/cm³", "Neighbours: W has 6 Cl at 2.29 Å [WCl₆ octahedron]. Cl has 1 W at 2.29 Å.", "The strongest bonds, judged by their lengths, form separate WCl₆ groups, and the shortest contact between those is Cl–Cl at 3.63 Å.", "Formation energy: −1.050 eV per atom, from bcc W (space group Im-3m) and Cl₂ molecules.", "Cohesive energy: 3.29 eV per atom, from free atoms. The elements' own are W 7.98, Cl 1.28. These all leave out spin–orbit coupling, which usually lowers a free atom's energy more than a bound one's, and so would probably lower the crystal's cohesive energy by up to about 0.08 eV per atom.", "Magnetism: no moments survive from a start with parallel spins.", "Band gap (r²SCAN): 1.94 eV, indirect, from the zone-boundary point k = (0, 0.5, 1) to Γ. The least direct gap is 2.03 eV, at the zone-boundary point k = (0, 0.5, 1). Here k is in the reciprocal axes of the conventional cell."]}, "run_times": {"this_calculation": ["VASP, r²SCAN single point (7 atoms, 3×3×3 k-mesh, spin-polarised, light settings): 66 s on 4 vCPUs (Intel Xeon).", "The learned potential PET-OMat, finite-difference Hessian to precondition DFT's relaxation, 2 runs (7 atoms): 9 to 11 s each on 4 vCPUs (AMD EPYC).", "VASP, r²SCAN relaxation (7 atoms, 3×3×3 k-mesh, 3 steps): 2.8 min on 4 vCPUs (Intel Xeon).", "VASP, r²SCAN relaxation (7 atoms, 100 k-points, 3 steps): 2.0 min on 16 vCPUs (AMD EPYC).", "VASP, r²SCAN single point with band energies (7 atoms, 4×4×4 k-mesh, bands at 95 k-points): 5.6 min on 4 vCPUs (Intel Xeon).", "Together these used 72 vCPU-minutes."]}}